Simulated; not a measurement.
{"formula": "Pd4AgP", "space_group": "C2/c", "property": "optical response and colour of a metal", "method": {"name": "r²SCAN", "program": "dft", "known_error": "In our tests on 21 metals, its reflectance near 633 nm missed the measured one by 4 percentage points in the median, but by 19 to 28 in copper, TiN and AuAl₂, and in an earlier test by 38 in VN."}, "notes": ["The spectrum is that of independent particles, without local fields or spin–orbit coupling. The free electrons' damping isn't calculated, but taken as 0.1 eV. The transitions between bands are smeared by 0.1 eV, and their lifetimes, which would smooth peaks and dips, are left out.", "A reflectance is a flat surface's at normal incidence, and the colour is that of its mirror reflection in daylight. They and ε are means over polarisations. The film is free-standing and has that mean ε, and the sunlight is AM1.5G. The sphere is far smaller than the wavelength, and a value for a range is a mean over photon energy.", "The lowest plasmon is taken as the first energy at which ε₁ rises through zero with an ε₂ under 2, or under 5 if that zero is sharp."], "values": {"unscreened_plasma_energy_of_free_electrons_eV": 4.07, "least_unscreened_plasma_energy_over_polarisations_eV": 3.51, "polarisation_of_plasmon_and_onset": "in the direction in which the crystal conducts best", "lowest_plasmon_eV": null, "interband_onset_eV": null, "reflectance_percent": {"450 nm": 48, "550 nm": 51, "633 nm": 53, "650 nm": 53}, "permittivity_at_633_nm": {"ε1": -2.0, "ε2": 16}, "interband_ε2": {"0.5 eV": 70, "0.75 eV": 41, "1 eV": 32, "1.25 eV": 24, "1.5 eV": 18, "2 eV": 16, "3 eV": 10, "5 eV": 6.5}, "plasmonic_quality_−ε1/ε2_at_633_nm": 0.12, "colour_CIELAB": {"L*": 77, "a*": 0, "b*": 2, "C*": 2}, "sunlight_absorbed_by_an_opaque_piece_percent": 41, "daylight_through_a_10_nm_film_percent": 29, "width_of_hyperbolic_range_eV": 0.0, "absorption_of_a_small_sphere_in_water_um2_per_um3": {"400 to 700 nm": 20, "700 to 1350 nm": 6.5}, "mean_interband_ε2_from_800_to_2500_nm": 34}, "structure": {"cell": {"a": 13.263, "b": 5.203, "c": 5.682, "beta": 103.39}, "sites": [["Pd", "8f", 0.0893, 0.0857, 0.9378], ["Pd", "8f", 0.1825, 0.3859, 0.617], ["Ag", "4e", 0, 0.4085, 0.25], ["P", "4c", 0.25, 0.25, 0]], "relaxed_in": "r²SCAN", "starting_structure": "a calculated one from the Alexandria database"}, "ground_state": {"method": "r²SCAN", "program": "dft", "energy_above_hull_meV_per_atom": 83, "magnetic_order": "none"}, "notes_on_the_results": {"notes": ["The free electrons' plasma energy is 4.07 eV (4.6 perpendicular to the bc plane, 4.0 along b and 3.5 along c). The plasmon is given for light polarised in the direction in which the crystal conducts best. That polarisation's ε₁ first rises through zero at 1.75 eV, but with an ε₂ of 17 that is too damped to count as a plasmon. That polarisation has no plasmon up to 24 eV.", "For light polarised in the direction in which the crystal conducts best, the ε₂ of the transitions between bands is already over 1 at 0.3 eV, the lowest energy that is looked at, so no onset is given.", "At 633 nm, depending on the polarisation, the reflectance runs from 49 to 57%, a contrast of 8 points.", "The absorption of a small sphere of it in water has no strong, clear peak between 0.5 and 5 eV, but rises to 73 μm² per μm³ by 5 eV. The sphere's plasmon needs ε₁ near −3.5 and a small ε₂.", "From 1.74 eV to 2.43 eV, ε₁ is negative for one polarisation and positive for another, and that is the widest of several such stretches. But to count as hyperbolic it has to be larger in size than ε₂ in both, and no such range is 0.05 eV wide. Within that stretch it comes nearest at 2.24 eV, where ε is −4.0 + 15i at 32° from c and 0.79 + 16i at 46° from a."]}, "run_times": {"this_property": ["r²SCAN single point with independent-particle optics (12 atoms, 360 k-points, 196 bands, k·p interpolation between the k-points): 2.0 min on 16 vCPUs (Intel Xeon)."]}}